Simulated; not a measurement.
{"fragment": "SiHF", "formula": "SiHF", "face": "Mo₃Si(110)", "about": "Part of a network of reactions for the thermal atomic layer deposition of Mo3Si on itself. The slab was cut from the crystal at rev-vdW-DF2's lattice (a = 4.891 Å), and is 6.7 Å thick, with its lowest 44% of atoms held and Si outermost. In rev-vdW-DF2 it had the lowest surface energy of 15 endings of 5 low-index faces that aren't polar, each in its smallest cell, at chemical potentials midway between those of the film's equilibria with its two neighbouring solids. In rev-vdW-DF2's tests of this slab with Cl, CO and an adatom, a finer k-mesh than the energies' moved an energy of adsorption by up to 0.008 eV (0.5%), a wider cell (where the site was the same) by 0.005 eV (0.3%), and more held layers by 0.05 eV (3.1%), where the percentages are of those energies' mean size.", "method": "Plane-wave PAW DFT. rev-vdW-DF2 made the structures and vibrations, from starts that learned potentials proposed, and r²SCAN+rVV10, optB88-vdW and RPBE are single points on those structures. optB88-vdW is close kin to rev-vdW-DF2, so their agreement shows little, and RPBE has no dispersion, so it binds large fragments too weakly. A star marks what is adsorbed. Each fragment is alone in its cell on a clean face, where a film that grows is crowded and rough. Energies are electronic, with no zero-point energy unless they say so. The slab is Mo48Si24, with its lowest 32 atoms held, in a cell of 1.35 nm² by 22.5 Å, with a dipole correction. Its k-mesh is 2×2 shifted for structures and 3×3 shifted for energies, which are extrapolated from a Gaussian smearing of 0.2 eV. Each energy had a search for lower electronic states. rev-vdW-DF2's also tested for a magnet, and the other methods have spin only where it found one. Free molecules and solids were relaxed in rev-vdW-DF2 too, in cells and meshes of their own, and each method has one cutoff for them and the slab. Atoms count as bonded within 1.22 times the sum of their covalent radii plus 0.1 Å, and hollows of different stacking aren't told apart. Wavenumbers are with the slab held still, so by the reduced mass the stretch of a bond to one of its atoms is too low, by up to about half where that atom is much the lighter.", "search": "The learned potential PET-MAD relaxed 40 starts, which were made by docking it at random sites. It then tried 16 changes to the lowest. Another learned potential relaxed 96 more starts. DFT relaxed 4 of the proposed structures.", "known_errors": ["Against 9 binding energies of H, O and small molecules on Ru, Rh and Ir, derived from measurements, the mean absolute error was 0.33 eV (29% of the mean size) in rev-vdW-DF2, 0.49 (43%) in r²SCAN+rVV10, 0.33 (29%) in optB88-vdW and 0.29 (25%) in RPBE. In rev-vdW-DF2, all of them were too strong. RPBE's error is mostly that of NH₃ and two alkanes, which it binds too weakly or not at all. In rev-vdW-DF2, 7 differences between them of over 0.2 eV (0.61 on average) were 25% off, and 100% had the right sign. So rev-vdW-DF2 missed our pass mark (0.2 eV and 25%, with differences under 50% off and 85% right in sign). Trends between faces are barely tested. No measured case had a halogen, a precursor or a large ligand, or was on Mo or a compound.", "A random 75 early fragments were searched again, about three times as hard and from another seed. In rev-vdW-DF2 that found a state over 0.1 eV lower (3% of a mean formation energy) in 6 of them, by at most 0.8 eV. The larger ones among them had had about 50 to 65 starts on PET-MAD, where later ones have 112."], "first_starts_that_became_something_else_on_PET-MAD": {"F* + H* + Si*": 1, "SiH* + F*": 1}, "formation_energy_eV": {"reaction": "HF(g) + SiH4(g) → SiHF* + 2 H2(g)", "rev-vdW-DF2": -2.03, "r²SCAN+rVV10": -2.14, "optB88-vdW": -1.96, "RPBE": -1.53, "range": "0.61 eV, 32% of their mean size (0.18 eV without RPBE)", "signs": "agree"}, "in_rev-vdW-DF2": {"bonded": "Si to 2 Mo and 2 Si; H to 1 Mo", "bonds_to_the_slab_Å": {"Si2–Mo(s)": [2.42, 2.56], "Si2–Si(s)": [2.44, 2.71], "H3–Mo(s)": [1.82]}, "own_bonds_Å": {"F1–Si2": 1.61, "Si2–H3": 1.71}, "bader_charge_e": -0.24, "bader_charges_e": {"F1": -0.85, "Si2": 1.13, "H3": -0.52}, "work_function_eV": {"clean": 4.7, "with_it": 4.9}, "d_band_centre_of_the_bonded_atoms_when_clean_eV": -0.28, "largest_move_of_a_slab_atom_Å": 0.16, "wavenumbers_cm-1": "76 119 176 230 294 586 856 1109 1557", "poses_and_their_eV_above_it_on_the_structures_mesh": [["Si to 2 Mo and 2 Si; H to 1 Mo", 0.0], ["Si to 1 Mo and 1 Si", 0.22]], "structure_Å": "F1 0.00 0.00 3.03; Si2 0.07 0.05 1.42; H3 0.81 -1.49 1.36; Mo(s) 0.69 -1.58 -0.45; Mo(s) -0.08 1.52 -0.50; Si(s) -1.76 -0.71 0.01; Si(s) 2.30 0.62 -0.01"}, "doubts": ["Some of these results are doubtful; see the notes after them."], "notes_on_the_results": {"doubts": ["In DFT 1 of its 4 starts didn't stay whole, and the lowest of those became SiF* + H*, so this minimum may be a high and short-lived one, whose energy is no guide to how strongly the face binds it."]}, "run_times": ["a search for a fragment's poses with the learned potential PET-MAD (75 atoms): 153 s on 16 vCPUs (AMD EPYC).", "relaxations with a learned potential, and not DFT (75 atoms): 8 s on one shared H100.", "rev-vdW-DF2 relaxation of a slab, 5 runs (72 to 75 atoms): 31 to 161 s each on 16 vCPUs (AMD EPYC).", "rev-vdW-DF2 single point on a slab, with a search for lower electronic states, 3 runs (72 to 75 atoms): 19 to 396 s each on 16 vCPUs (AMD EPYC).", "r²SCAN+rVV10 single point on a slab, with a search for lower electronic states, 2 runs (72 to 75 atoms): 95 to 228 s each on 16 vCPUs (AMD EPYC).", "optB88-vdW single point on a slab, with a search for lower electronic states, 2 runs (72 to 75 atoms): 30 to 61 s each on 16 vCPUs (AMD EPYC).", "RPBE single point on a slab, with a search for lower electronic states, 2 runs (72 to 75 atoms): 39 to 46 s each on 16 vCPUs (AMD EPYC).", "rev-vdW-DF2 force constants of an adsorbate by finite differences in the DFT code (75 atoms): 273 s on 16 vCPUs (AMD EPYC)."]}